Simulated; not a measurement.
{"material": "amorphous SiO₂/largely crystalline HfO₂ with an oxide layer of 75% Nd and 25% In", "family": "dipole layers between amorphous silica and largely crystalline hafnia", "design": {"dopant": "In", "codopant": "Nd", "share": 75}, "added_cations_1e14_per_cm2": {"In": 1.81, "Nd": 5.44}, "method": "Learned potentials made this structure. NEP89 quenched the two films, and PET-MAD relaxed them, and then, with every mass set to 25 u, melted the middle of the stack at 5000 K, held it at 3200 K for 4.5 ps, cooled it to 1400 K in 9 ps and then to 100 K, and relaxed it. r²SCAN in our DFT code at 500 eV (PAW, Γ point, dipole correction) then relaxed it for up to 12 steps, towards 0.12 eV/Å. Atoms tagged 0 stayed where the potentials put them, and those tagged 2 moved as one body. The undoped stacks' and crystalline oxides' values were calculated beforehand in our DFT code, with the same PAW files. A threshold shift is the vacuum step of a blank, which is the same stack with a layer of HfO₂, less this stack's. The learned potential is poor for open 4f shells, so it melted La in place of Nd, and only the DFT relaxation tells the two apart. There Nd is trivalent, with its 4f electrons held in the core, so their levels are left out of the gap.", "check_against_measurements": "This method missed its check: for six elements, differences between mean shifts were 0.32 V off, where 0.25 was allowed and predicting no change gives 0.44. That supports a large change's direction, and not its size. The other quantities are unchecked. No measured shift was compared for In. No measured shift was compared for Nd.", "limits": "There is no silicon channel, gate metal or fixed charge, and the layer was put at the interface by hand. The potentials have no explicit long-range electrostatics. PET-MAD's energies favour large dipoles more than r²SCAN's do, so it probably exaggerates differences between layers. The slab's free faces can set its gap. The melt's height is fixed by an assumed volume for each oxide, which the added thickness mostly repeats.", "note": "This is one small glass. Its step scatters from glass to glass by 0.6 to 1.2 V, depending on the layer, so only the mean of many is a prediction. A state's shares are as our DFT code divides it among the atoms, and another division would give other shares.", "caution": "Some of these results are doubtful; see the notes after them.", "zero_of_the_shifts": "The blank only adds HfO₂ to HfO₂, which should shift nothing, yet its vacuum step lies 0.26 ± 0.05 V from that of the stack with no layer, for an unknown cause. So the zero of these shifts is unsure by about that much, and those from the blank were mostly more negative than the measured ones.", "threshold_shift_of_all_cells_V": {"mean": -0.506, "standard_error": 0.07, "cells": 128, "mean_from_the_stack_with_no_layer": -0.242}, "r2SCAN": {"vacuum_step_hafnia_less_silica_eV": -1.674, "slab_gap_eV": 3.617, "highest_filled_state_shares": {"O": 0.95, "Si": 0.01, "Hf": 0.01, "Nd": 0.02, "In": 0.01}, "lowest_empty_state_shares": {"O": 0.44, "Si": 0.0, "Hf": 0.52, "Nd": 0.01, "In": 0.02}, "threshold_shift_V": 0.278, "largest_force_left_eV_per_angstrom": 0.105, "dopants": {"In": {"effective_coordination_number": 4.01, "oxygen_bond_angstrom": 2.089, "share_of_its_oxygens_on_Si": 0.62, "share_of_its_oxygens_on_Hf": 0.25}, "Nd": {"effective_coordination_number": 5.45, "oxygen_bond_angstrom": 2.407, "share_of_its_oxygens_on_Si": 0.44, "share_of_its_oxygens_on_Hf": 0.66}}, "Si_O_Si_bridges": 41, "oxygens_on_one_Si": 14, "O_O_bonds": 0}, "structure_from_the_learned_potentials": {"cell_angstrom": [10.5, 10.5, 29.0], "elements": "O O Si O Si O O O O O Si Si O O O O O O O Si O O Si O O O O O Si O O O O Si O Si O Si O O Si O O O Si O O O Si O Si Si Si Si Si O O O O O O O O O Si Si Si Si O Si O Si O O O Hf O O O O O O O Hf Hf O O O O O Hf Hf O O O O O O Hf Hf O O Hf O Hf O O Hf Hf O Hf Hf O O Hf O Hf O O Hf O O O O O O Hf O Hf O O Hf O O O Hf O Hf Hf O O Hf Hf O Nd In O O O O Nd O O O Nd O Nd Nd O In O Nd O O", "tags": "11101100100001111100010011001010101110101001101101000000001100000111111121221212111222211121221111211111122112211222122221212222112211121122211211111111111111111111", "positions_angstrom": [[2.218, 3.77, 12.296], [10.271, 4.681, 9.419], [2.205, 0.557, 9.35], [2.556, 7.418, 8.574], [10.201, 5.682, 13.482], [4.898, 0.328, 11.807], [2.048, 0.667, 7.747], [3.734, 3.728, 5.813], [1.628, 9.554, 9.704], [0.396, 8.59, 7.529], [4.088, 7.032, 8.224], [5.14, 9.681, 6.694], [4.251, 5.845, 7.136], [9.221, 6.911, 13.892], [6.38, 1.582, 10.193], [9.052, 2.03, 10.59], [0.27, 7.281, 9.842], [0.037, 5.504, 11.887], [7.866, 5.01, 7.424], [4.957, 4.532, 6.498], [5.914, 10.472, 7.896], [8.228, 10.497, 9.156], [1.022, 4.642, 8.387], [4.654, 8.32, 7.434], [0.704, 1.194, 16.343], [6.329, 9.066, 10.115], [7.579, 8.41, 7.725], [7.849, 2.363, 8.164], [7.806, 0.079, 13.855], [9.134, 9.117, 5.652], [8.831, 1.267, 13.37], [1.551, 3.405, 7.475], [6.962, 4.278, 9.782], [1.189, 8.236, 8.877], [7.056, 9.647, 12.654], [10.031, 5.966, 10.419], [4.826, 8.172, 11.924], [7.139, 3.821, 8.244], [4.211, 3.014, 10.813], [9.204, 5.132, 5.281], [3.063, 4.206, 10.968], [6.347, 9.361, 5.619], [3.873, 10.435, 6.021], [2.285, 4.639, 9.573], [5.829, 9.46, 11.592], [7.524, 7.031, 5.538], [6.225, 5.997, 11.754], [1.481, 1.61, 10.292], [2.306, 0.413, 6.163], [3.827, 0.719, 9.555], [7.704, 5.474, 5.876], [7.001, 9.549, 8.719], [0.225, 5.644, 5.669], [2.143, 3.384, 5.933], [7.676, 8.526, 6.1], [5.615, 3.677, 7.715], [6.231, 4.824, 5.469], [2.024, 1.841, 5.43], [4.888, 6.743, 9.587], [7.814, 4.004, 12.26], [0.423, 7.21, 5.213], [0.58, 5.734, 7.263], [1.295, 9.807, 5.498], [1.266, 4.502, 5.104], [0.193, 8.676, 5.938], [4.888, 6.678, 11.203], [7.384, 5.044, 11.128], [7.939, 1.541, 9.592], [8.457, 6.173, 10.619], [1.918, 1.665, 15.334], [3.374, 1.355, 16.081], [4.812, 1.504, 10.56], [9.141, 6.849, 22.061], [1.905, 0.874, 13.935], [7.391, 9.602, 23.834], [5.644, 8.313, 23.455], [3.872, 8.697, 19.831], [2.146, 4.329, 21.871], [0.203, 6.429, 16.534], [3.895, 1.919, 23.893], [0.28, 8.076, 20.135], [2.417, 0.383, 18.688], [2.753, 8.616, 15.428], [9.148, 3.07, 23.459], [0.393, 0.485, 22.36], [5.649, 4.321, 21.874], [0.397, 1.919, 23.888], [2.153, 5.755, 18.302], [0.359, 0.225, 20.213], [1.577, 8.33, 17.931], [9.142, 8.314, 23.453], [9.088, 9.339, 19.721], [3.889, 9.603, 23.829], [7.393, 7.162, 23.881], [7.242, 3.01, 19.619], [3.96, 5.464, 20.287], [7.208, 6.198, 16.243], [9.059, 5.394, 18.282], [7.393, 5.73, 22.355], [0.517, 1.256, 18.363], [5.274, 0.467, 18.509], [5.676, 5.518, 18.136], [1.974, 9.213, 19.732], [7.438, 0.165, 20.144], [3.813, 1.779, 18.07], [3.89, 7.164, 23.881], [3.893, 4.359, 23.827], [2.331, 4.381, 19.7], [5.94, 4.551, 16.175], [0.389, 9.604, 23.825], [3.892, 5.732, 22.355], [5.781, 9.329, 19.659], [7.412, 8.12, 20.015], [7.397, 1.917, 23.896], [3.894, 0.485, 22.367], [0.395, 4.36, 23.822], [0.306, 6.736, 18.541], [5.647, 9.572, 21.876], [2.144, 6.852, 22.057], [5.648, 3.067, 23.461], [2.146, 1.599, 22.073], [5.918, 3.812, 14.334], [5.643, 6.846, 22.064], [9.327, 0.108, 18.117], [2.141, 9.575, 21.871], [9.146, 4.324, 21.871], [2.146, 3.071, 23.457], [5.646, 1.596, 22.08], [5.574, 4.224, 19.679], [7.338, 5.503, 20.193], [9.144, 1.6, 22.075], [7.395, 0.482, 22.368], [0.382, 5.175, 20.156], [5.581, 8.464, 14.964], [5.914, 8.219, 17.971], [2.142, 8.316, 23.45], [4.115, 5.393, 15.603], [7.373, 6.809, 18.395], [0.392, 5.734, 22.349], [7.398, 4.358, 23.829], [9.137, 9.575, 21.874], [8.923, 4.139, 19.811], [7.669, 3.001, 14.018], [0.394, 7.164, 23.877], [3.816, 7.318, 17.109], [7.438, 7.664, 14.789], [1.16, 6.051, 14.13], [3.971, 2.946, 19.774], [1.868, 2.902, 18.334], [9.68, 2.779, 18.516], [0.234, 2.209, 12.039], [7.893, 3.339, 16.052], [3.691, 5.638, 11.602], [1.743, 3.288, 15.2], [0.503, 8.397, 15.527], [8.542, 9.487, 14.811], [4.216, 10.105, 14.452], [10.236, 4.182, 16.389], [5.395, 3.046, 17.503], [2.798, 4.762, 14.121], [9.659, 4.216, 14.063], [7.43, 1.512, 17.857], [9.09, 7.962, 18.118], [6.675, 1.054, 14.532]]}, "structure_after_r2SCAN": {"cell_angstrom": [10.5, 10.5, 29.0], "elements": "O O Si O Si O O O O O Si Si O O O O O O O Si O O Si O O O O O Si O O O O Si O Si O Si O O Si O O O Si O O O Si O Si Si Si Si Si O O O O O O O O O Si Si Si Si O Si O Si O O O Hf O O O O O O O Hf Hf O O O O O Hf Hf O O O O O O Hf Hf O O Hf O Hf O O Hf Hf O Hf Hf O O Hf O Hf O O Hf O O O O O O Hf O Hf O O Hf O O O Hf O Hf Hf O O Hf Hf O Nd In O O O O Nd O O O Nd O Nd Nd O In O Nd O O", "tags": "11101100100001111100010011001010101110101001101101000000001100000111111121221212111222211121221111211111122112211222122221212222112211121122211211111111111111111111", "positions_angstrom": [[2.106, 3.757, 12.138], [10.227, 4.65, 9.348], [2.175, 0.558, 9.347], [2.556, 7.418, 8.574], [10.037, 5.615, 13.33], [4.851, 0.343, 11.798], [2.048, 0.667, 7.747], [3.734, 3.728, 5.813], [1.615, 9.551, 9.715], [0.396, 8.59, 7.529], [4.088, 7.032, 8.224], [5.14, 9.681, 6.694], [4.251, 5.845, 7.136], [9.022, 6.831, 13.657], [6.347, 1.572, 10.183], [8.981, 2.086, 10.591], [0.268, 7.259, 9.823], [-0.104, 5.37, 11.758], [7.866, 5.01, 7.424], [4.957, 4.532, 6.498], [5.914, 10.472, 7.896], [8.217, 10.496, 9.179], [1.022, 4.642, 8.387], [4.654, 8.32, 7.434], [0.411, 1.228, 15.937], [6.287, 9.058, 10.089], [7.579, 8.41, 7.725], [7.849, 2.363, 8.164], [7.774, 0.028, 13.813], [9.134, 9.117, 5.652], [8.742, 1.23, 13.259], [1.551, 3.405, 7.475], [6.894, 4.305, 9.765], [1.189, 8.236, 8.877], [7.001, 9.633, 12.594], [9.962, 5.947, 10.317], [4.708, 8.213, 11.858], [7.139, 3.821, 8.244], [4.187, 3.024, 10.758], [9.204, 5.132, 5.281], [3.035, 4.202, 10.89], [6.347, 9.361, 5.619], [3.873, 10.435, 6.021], [2.285, 4.697, 9.518], [5.768, 9.468, 11.548], [7.524, 7.031, 5.538], [6.21, 6.106, 11.747], [1.447, 1.638, 10.242], [2.306, 0.413, 6.163], [3.799, 0.697, 9.554], [7.704, 5.474, 5.876], [7.001, 9.549, 8.719], [0.225, 5.644, 5.669], [2.143, 3.384, 5.933], [7.676, 8.526, 6.1], [5.615, 3.677, 7.715], [6.231, 4.824, 5.469], [2.024, 1.841, 5.43], [4.876, 6.718, 9.581], [7.753, 4.102, 12.21], [0.423, 7.21, 5.213], [0.58, 5.734, 7.263], [1.295, 9.807, 5.498], [1.266, 4.502, 5.104], [0.193, 8.676, 5.938], [4.83, 6.697, 11.192], [7.334, 5.123, 11.072], [7.914, 1.544, 9.59], [8.396, 6.228, 10.487], [1.68, 1.645, 14.976], [3.105, 1.207, 15.7], [4.779, 1.51, 10.532], [8.818, 6.713, 21.644], [1.635, 0.914, 13.548], [7.068, 9.466, 23.418], [5.32, 8.177, 23.038], [3.556, 8.609, 19.383], [1.822, 4.193, 21.454], [-0.088, 6.212, 16.198], [3.572, 1.783, 23.476], [-0.028, 7.969, 19.743], [2.112, 0.293, 18.291], [2.504, 8.518, 15.082], [8.824, 2.934, 23.042], [0.069, 0.349, 21.944], [5.326, 4.185, 21.457], [0.074, 1.783, 23.471], [1.876, 5.675, 17.933], [0.043, 0.104, 19.797], [1.251, 8.221, 17.515], [8.818, 8.178, 23.036], [8.777, 9.235, 19.294], [3.565, 9.467, 23.412], [7.069, 7.025, 23.464], [6.912, 2.898, 19.185], [3.65, 5.339, 19.882], [6.94, 6.122, 15.891], [8.758, 5.269, 17.918], [7.07, 5.594, 21.938], [0.198, 1.126, 17.954], [5.004, 0.37, 18.069], [5.373, 5.433, 17.768], [1.654, 9.107, 19.31], [7.131, 0.057, 19.72], [3.54, 1.664, 17.684], [3.567, 7.027, 23.464], [3.57, 4.222, 23.41], [2.016, 4.269, 19.297], [5.684, 4.487, 15.843], [0.065, 9.468, 23.408], [3.568, 5.596, 21.938], [5.484, 9.228, 19.24], [7.112, 8.014, 19.614], [7.074, 1.781, 23.479], [3.57, 0.349, 21.95], [0.071, 4.224, 23.405], [-0.01, 6.608, 18.17], [5.324, 9.436, 21.459], [1.82, 6.715, 21.64], [5.324, 2.931, 23.044], [1.822, 1.463, 21.656], [5.745, 3.626, 14.068], [5.319, 6.709, 21.648], [9.014, 0.005, 17.683], [1.817, 9.439, 21.454], [8.822, 4.188, 21.454], [1.823, 2.935, 23.04], [5.323, 1.46, 21.663], [5.253, 4.099, 19.268], [7.012, 5.382, 19.8], [8.82, 1.464, 21.658], [7.071, 0.346, 21.951], [0.071, 5.05, 19.753], [5.388, 8.44, 14.716], [5.598, 8.097, 17.594], [1.819, 8.179, 23.033], [3.928, 5.412, 15.313], [7.08, 6.694, 18.006], [0.069, 5.598, 21.932], [7.074, 4.222, 23.412], [8.814, 9.438, 21.458], [8.581, 4.005, 19.414], [7.573, 2.94, 13.858], [0.07, 7.028, 23.46], [3.529, 7.246, 16.79], [7.227, 7.625, 14.49], [0.998, 6.136, 13.872], [3.639, 2.817, 19.378], [1.516, 2.822, 17.92], [9.374, 2.627, 18.176], [0.197, 2.224, 11.987], [7.726, 3.307, 15.848], [3.664, 5.617, 11.589], [1.592, 3.276, 14.935], [0.239, 8.159, 15.177], [8.527, 9.353, 14.644], [3.907, 9.959, 14.175], [10.084, 3.969, 16.202], [5.08, 2.963, 17.13], [2.597, 4.808, 13.887], [9.603, 4.131, 13.926], [7.125, 1.422, 17.417], [8.799, 7.849, 17.714], [6.696, 0.949, 14.627]]}, "notes_on_the_results": {"known_limit": "Where our DFT code holds a lanthanide's 4f shell in the core, it uses pslibrary's PAW files with an added f projector. That projector was set by agreement with VASP, so a repeat in VASP isn't wholly independent. "}, "run_times": ["melt and quench of 2 cells with the learned potential PET-MAD, 64 runs (164 atoms): 2,383 to 6,488 s each on 4 vCPUs (AMD EPYC, Intel Xeon).", "r²SCAN relaxation in our DFT code, 128 runs (164 atoms): 178 to 1,226 s each on 16 vCPUs (AMD EPYC, Intel Xeon).", "HSE06 single point in our DFT code, 4 runs (164 atoms): 500 to 1,017 s each on 16 vCPUs (AMD EPYC, Intel Xeon)."]}